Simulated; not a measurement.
{"material": "amorphous SiO₂/largely crystalline HfO₂ with an oxide layer of 50% Al and 50% Bi", "family": "dipole layers between amorphous silica and largely crystalline hafnia", "design": {"dopant": "Bi", "codopant": "Al", "share": 50}, "added_cations_1e14_per_cm2": {"Al": 3.63, "Bi": 3.63}, "method": "Learned potentials made this structure. NEP89 quenched the two films, and PET-MAD relaxed them, and then, with every mass set to 25 u, melted the middle of the stack at 5000 K, held it at 3200 K for 4.5 ps, cooled it to 1400 K in 9 ps and then to 100 K, and relaxed it. r²SCAN at 500 eV (PAW, Γ point, dipole correction) then relaxed it for up to 12 steps, towards 0.12 eV/Å. Atoms tagged 0 stayed where the potentials put them, and those tagged 2 moved as one body. The undoped stacks' and crystalline oxides' values were calculated beforehand in the DFT code, with the same PAW files. A threshold shift is the vacuum step of a blank, which is the same stack with a layer of HfO₂, less this stack's.", "check_against_measurements": "This method missed its check: for six elements, differences between mean shifts were 0.32 V off, where 0.25 was allowed and predicting no change gives 0.44. That supports a large change's direction, and not its size. The other quantities are unchecked. Measured with Al alone, in other stacks: +40 mV for each 10¹⁴/cm² (Suarez-Segovia et al., IEEE Electron Device Letters), and +0.12 V for 0.56 nm of its oxide (Zheng et al., IEEE Transactions on Electron Devices, 2022). No measured shift was compared for Bi.", "limits": "There is no silicon channel, gate metal or fixed charge, and the layer was put at the interface by hand. The potentials have no explicit long-range electrostatics. PET-MAD's energies favour large dipoles more than r²SCAN's do, so it probably exaggerates differences between layers. The slab's free faces can set its gap. The melt's height is fixed by an assumed volume for each oxide, which the added thickness mostly repeats.", "note": "This is one small glass. Its step scatters from glass to glass by 0.6 to 1.2 V, depending on the layer, so only the mean of many is a prediction. A state's shares are as the DFT code divides it among the atoms, and another division would give other shares.", "zero_of_the_shifts": "The blank only adds HfO₂ to HfO₂, which should shift nothing, yet its vacuum step lies 0.26 ± 0.05 V from that of the stack with no layer, for an unknown cause. So the zero of these shifts is unsure by about that much, and those from the blank were mostly more negative than the measured ones.", "threshold_shift_of_all_cells_V": {"mean": -0.333, "standard_error": 0.073, "cells": 126, "mean_from_the_stack_with_no_layer": -0.07}, "r2SCAN": {"vacuum_step_hafnia_less_silica_eV": -1.497, "slab_gap_eV": 3.289, "highest_filled_state_shares": {"O": 0.94, "Si": 0.0, "Hf": 0.05, "Al": 0.0, "Bi": 0.0}, "lowest_empty_state_shares": {"O": 0.42, "Si": 0.02, "Hf": 0.01, "Al": 0.0, "Bi": 0.54}, "threshold_shift_V": -0.178, "largest_force_left_eV_per_angstrom": 0.062, "dopants": {"Al": {"effective_coordination_number": 4.62, "oxygen_bond_angstrom": 1.824, "share_of_its_oxygens_on_Si": 0.12, "share_of_its_oxygens_on_Hf": 0.94}, "Bi": {"effective_coordination_number": 3.31, "oxygen_bond_angstrom": 2.171, "share_of_its_oxygens_on_Si": 0.5, "share_of_its_oxygens_on_Hf": 0.58}}, "Si_O_Si_bridges": 41, "oxygens_on_one_Si": 14, "O_O_bonds": 0}, "structure_from_the_learned_potentials": {"cell_angstrom": [10.5, 10.5, 29.0], "elements": "O O O Si O O O Si Si Si O O O O Si O O O O O O O O O O Si Si O O O Si Si O Si O O Si O O O Si Si Si O Si O O Si O O O O O O O O Si O Si O O Si Si O Si O Si Si O Si O O O Hf O O Hf O O Hf O O O Hf O O Hf Hf Hf O O Hf Hf O O O Hf Hf O O O O O O O Hf O Hf Hf Hf O O O O O O O Hf O O Hf O O Hf O Hf O O O Hf Hf O Hf O O O O O O O O Hf Hf O O Al Al O Bi O O Bi Bi Al O O Bi O O O Al O O O", "tags": "10011101101011011000001010011010111000100000101001110010001011000011011122122111111212222111221121222212211112121222111122112111111121211222212111111111111111111111", "positions_angstrom": [[8.063, 0.195, 12.438], [8.244, 7.063, 5.106], [1.873, 1.411, 6.925], [3.353, 4.182, 11.83], [3.277, 5.747, 12.356], [2.261, 6.414, 10.156], [1.326, 9.439, 7.194], [7.873, 6.121, 11.143], [9.666, 2.49, 9.579], [7.905, 9.722, 8.401], [3.594, 9.953, 15.992], [9.821, 8.393, 6.384], [8.044, 7.689, 11.842], [2.043, 3.396, 12.38], [4.308, 3.884, 6.314], [0.347, 9.407, 11.35], [0.907, 0.055, 15.307], [9.495, 9.501, 8.73], [7.973, 9.884, 5.19], [5.726, 4.216, 5.59], [7.394, 2.097, 5.458], [3.8, 10.243, 7.419], [0.477, 1.8, 13.463], [7.485, 3.846, 7.507], [7.72, 5.982, 9.507], [7.238, 3.66, 5.894], [0.405, 1.994, 6.674], [0.309, 2.314, 10.743], [5.782, 3.393, 10.005], [1.698, 5.361, 7.661], [7.843, 10.073, 16.522], [2.68, 9.256, 8.041], [3.263, 4.02, 10.228], [1.91, 9.707, 11.127], [8.444, 1.57, 10.11], [7.784, 0.582, 7.52], [1.443, 4.853, 6.13], [3.001, 4.612, 5.62], [4.674, 3.444, 12.327], [8.394, 4.509, 5.116], [8.338, 4.94, 8.365], [3.43, 1.327, 7.314], [1.965, 6.646, 8.6], [0.536, 7.417, 8.657], [7.46, 0.559, 10.932], [4.382, 4.26, 7.918], [9.262, 4.034, 9.359], [0.031, 8.687, 7.786], [7.431, 8.528, 7.362], [2.376, 9.702, 9.577], [2.201, 0.706, 11.745], [5.991, 1.199, 11.236], [0.649, 3.451, 6.037], [0.347, 5.81, 5.327], [7.198, 9.833, 9.857], [4.195, 2.248, 6.227], [9.213, 5.822, 5.642], [9.158, 5.789, 7.269], [5.962, 2.824, 11.545], [9.852, 1.128, 5.794], [9.126, 0.497, 16.874], [1.25, 2.006, 12.025], [8.248, 0.815, 5.966], [3.086, 7.684, 7.981], [8.273, 8.459, 5.947], [10.147, 2.132, 8.069], [2.272, 6.89, 11.7], [4.352, 3.36, 9.238], [3.798, 1.894, 8.786], [1.128, 1.612, 14.981], [2.774, 8.45, 11.825], [6.422, 5.797, 11.842], [9.212, 0.977, 21.619], [5.288, 9.814, 22.32], [9.75, 5.287, 16.579], [4.014, 2.671, 23.517], [5.487, 6.134, 22.007], [0.658, 1.892, 20.042], [9.581, 7.869, 21.318], [0.805, 6.353, 17.85], [1.887, 8.185, 17.068], [10.167, 6.2, 19.666], [6.541, 4.317, 18.303], [2.908, 7.697, 23.263], [4.054, 10.363, 18.808], [1.12, 4.347, 21.824], [5.381, 2.601, 21.977], [7.841, 0.934, 23.155], [0.45, 6.343, 21.807], [4.194, 4.917, 17.972], [7.131, 9.645, 17.935], [9.83, 1.013, 18.653], [2.667, 4.35, 23.126], [3.468, 9.652, 23.712], [8.922, 3.728, 21.246], [7.37, 6.912, 20.901], [0.049, 2.545, 22.084], [6.107, 0.364, 19.196], [6.087, 8.082, 22.808], [6.936, 5.922, 23.504], [3.874, 4.254, 21.481], [6.402, 4.32, 21.6], [9.212, 3.055, 18.167], [8.802, 9.455, 23.117], [1.213, 8.292, 22.354], [2.556, 3.729, 16.748], [4.634, 7.518, 17.842], [7.461, 1.772, 13.979], [7.746, 3.328, 19.566], [8.062, 7.556, 22.678], [5.537, 1.847, 14.101], [9.21, 2.604, 23.636], [9.4, 6.84, 14.302], [1.536, 2.68, 23.689], [1.638, 6.105, 23.568], [1.192, 0.688, 22.148], [6.84, 0.36, 15.491], [8.729, 7.629, 19.368], [8.273, 8.794, 15.622], [4.916, 6.148, 19.985], [10.299, 9.784, 21.555], [3.941, 7.724, 21.605], [2.128, 9.481, 20.177], [4.734, 1.225, 15.751], [6.225, 10.491, 23.894], [3.122, 4.858, 19.619], [5.586, 9.228, 20.344], [3.303, 2.724, 18.757], [7.332, 6.771, 18.019], [3.756, 8.385, 19.611], [2.469, 0.875, 19.597], [5.698, 2.507, 19.861], [7.974, 4.248, 23.002], [9.6, 9.66, 19.623], [6.505, 0.873, 21.59], [2.271, 6.692, 19.503], [1.352, 0.494, 17.947], [6.735, 2.686, 23.485], [9.366, 5.98, 23.014], [3.891, 0.875, 21.641], [4.093, 5.962, 23.526], [8.39, 6.861, 16.15], [2.767, 1.07, 23.288], [7.932, 1.356, 19.395], [7.305, 3.042, 12.398], [5.718, 6.007, 18.382], [1.895, 9.937, 16.625], [8.432, 2.996, 15.168], [10.274, 5.206, 13.417], [2.691, 2.01, 15.253], [0.866, 6.81, 12.495], [3.624, 7.534, 16.037], [9.603, 8.822, 12.978], [5.088, 3.123, 18.111], [1.49, 4.467, 18.385], [5.689, 1.491, 17.544], [6.176, 7.339, 13.207], [9.103, 5.278, 11.722], [2.204, 5.646, 16.205], [0.578, 2.825, 16.011], [9.471, 3.528, 16.481], [4.462, 3.181, 16.373], [9.74, 7.662, 17.586], [6.696, 6.484, 14.99]]}, "structure_after_r2SCAN": {"cell_angstrom": [10.5, 10.5, 29.0], "elements": "O O O Si O O O Si Si Si O O O O Si O O O O O O O O O O Si Si O O O Si Si O Si O O Si O O O Si Si Si O Si O O Si O O O O O O O O Si O Si O O Si Si O Si O Si Si O Si O O O Hf O O Hf O O Hf O O O Hf O O Hf Hf Hf O O Hf Hf O O O Hf Hf O O O O O O O Hf O Hf Hf Hf O O O O O O O Hf O O Hf O O Hf O Hf O O O Hf Hf O Hf O O O O O O O O Hf Hf O O Al Al O Bi O O Bi Bi Al O O Bi O O O Al O O O", "tags": "10011101101011011000001010011010111000100000101001110010001011000011011122122111111212222111221121222212211112121222111122112111111121211222212111111111111111111111", "positions_angstrom": [[7.99, 0.062, 12.35], [8.244, 7.063, 5.106], [1.873, 1.411, 6.925], [3.294, 4.101, 11.844], [3.18, 5.662, 12.38], [2.25, 6.37, 10.148], [1.326, 9.439, 7.194], [7.758, 6.079, 11.067], [9.658, 2.488, 9.557], [7.905, 9.722, 8.401], [3.193, 9.374, 15.559], [9.821, 8.393, 6.384], [7.948, 7.605, 11.778], [2.023, 3.252, 12.412], [4.308, 3.884, 6.314], [0.322, 9.312, 11.341], [0.519, -0.449, 14.871], [9.495, 9.501, 8.73], [7.973, 9.884, 5.19], [5.726, 4.216, 5.59], [7.394, 2.097, 5.458], [3.8, 10.243, 7.419], [0.245, 1.581, 13.21], [7.485, 3.846, 7.507], [7.665, 5.984, 9.432], [7.238, 3.66, 5.894], [0.405, 1.994, 6.674], [0.367, 2.311, 10.635], [5.758, 3.413, 9.994], [1.698, 5.361, 7.661], [7.401, 9.508, 16.155], [2.68, 9.256, 8.041], [3.211, 3.967, 10.239], [1.882, 9.618, 11.127], [8.455, 1.555, 10.111], [7.784, 0.582, 7.52], [1.443, 4.853, 6.13], [3.001, 4.612, 5.62], [4.651, 3.436, 12.324], [8.394, 4.509, 5.116], [8.338, 4.94, 8.365], [3.43, 1.327, 7.314], [1.965, 6.646, 8.6], [0.536, 7.417, 8.657], [7.436, 0.532, 10.869], [4.382, 4.26, 7.918], [9.262, 4.032, 9.346], [0.031, 8.687, 7.786], [7.431, 8.528, 7.362], [2.369, 9.65, 9.586], [2.198, 0.619, 11.715], [5.976, 1.196, 11.153], [0.649, 3.451, 6.037], [0.347, 5.81, 5.327], [7.154, 9.814, 9.816], [4.195, 2.248, 6.227], [9.213, 5.822, 5.642], [9.158, 5.789, 7.269], [5.922, 2.818, 11.516], [9.852, 1.128, 5.794], [8.742, -0.146, 16.49], [1.219, 1.9, 11.934], [8.248, 0.815, 5.966], [3.086, 7.684, 7.981], [8.273, 8.459, 5.947], [10.147, 2.132, 8.069], [2.208, 6.813, 11.694], [4.326, 3.363, 9.238], [3.798, 1.894, 8.786], [0.769, 1.139, 14.696], [2.725, 8.363, 11.852], [6.285, 5.755, 11.691], [8.794, 0.347, 21.244], [4.871, 9.184, 21.945], [9.417, 4.749, 16.278], [3.597, 2.041, 23.142], [5.07, 5.504, 21.632], [0.255, 1.233, 19.667], [9.167, 7.244, 20.952], [0.433, 5.814, 17.485], [1.493, 7.625, 16.647], [9.785, 5.608, 19.286], [6.142, 3.715, 17.954], [2.49, 7.067, 22.888], [3.637, 9.729, 18.416], [0.702, 3.717, 21.449], [4.964, 1.971, 21.602], [7.424, 0.304, 22.78], [0.033, 5.714, 21.432], [3.791, 4.333, 17.588], [6.714, 9.054, 17.566], [9.412, 0.398, 18.282], [2.25, 3.72, 22.751], [3.051, 9.022, 23.337], [8.513, 3.096, 20.882], [6.961, 6.274, 20.532], [-0.368, 1.915, 21.709], [5.692, -0.244, 18.834], [5.669, 7.453, 22.434], [6.519, 5.292, 23.129], [3.456, 3.624, 21.106], [5.984, 3.69, 21.225], [8.869, 2.478, 17.918], [8.384, 8.826, 22.742], [0.796, 7.662, 21.979], [2.228, 3.194, 16.389], [4.234, 6.917, 17.457], [7.11, 1.403, 13.791], [7.327, 2.717, 19.222], [7.645, 6.926, 22.303], [5.162, 1.391, 13.761], [8.793, 1.974, 23.262], [9.257, 6.519, 14.184], [1.119, 2.05, 23.314], [1.22, 5.476, 23.193], [0.774, 0.058, 21.774], [6.428, -0.157, 15.149], [8.332, 7.03, 19.023], [7.73, 8.219, 15.22], [4.517, 5.52, 19.604], [9.881, 9.154, 21.18], [3.524, 7.094, 21.23], [1.699, 8.868, 19.782], [4.355, 0.675, 15.362], [5.808, 9.861, 23.52], [2.735, 4.26, 19.245], [5.165, 8.606, 19.966], [2.905, 2.141, 18.377], [6.942, 6.17, 17.689], [3.34, 7.771, 19.227], [2.063, 0.251, 19.191], [5.283, 1.883, 19.491], [7.556, 3.618, 22.627], [9.171, 9.06, 19.264], [6.087, 0.243, 21.215], [1.889, 6.107, 19.12], [0.951, -0.105, 17.533], [6.318, 2.057, 23.11], [8.949, 5.35, 22.639], [3.474, 0.245, 21.266], [3.675, 5.332, 23.151], [8.028, 6.297, 15.854], [2.349, 0.441, 22.913], [7.519, 0.751, 19.008], [7.215, 2.947, 12.446], [5.318, 5.409, 17.998], [1.512, 9.374, 16.203], [8.034, 2.461, 15.105], [10.196, 4.983, 13.237], [2.333, 1.456, 14.968], [0.779, 6.703, 12.454], [3.244, 6.959, 15.628], [9.557, 8.62, 12.923], [4.704, 2.509, 17.746], [1.117, 3.918, 17.993], [5.26, 0.871, 17.195], [6.071, 7.199, 13.17], [8.964, 5.185, 11.619], [1.828, 5.1, 15.791], [0.23, 2.273, 15.784], [9.16, 3.007, 16.275], [4.129, 2.618, 16.012], [9.351, 7.138, 17.25], [6.371, 5.901, 14.729]]}, "run_times": ["melt and quench of 2 cells with the learned potential PET-MAD, 64 runs (164 atoms): 3,528 to 5,524 s each on 4 vCPUs (AMD EPYC).", "r²SCAN relaxation, 128 runs (164 atoms): 132 to 892 s each on 16 vCPUs (AMD EPYC, Intel Xeon).", "HSE06 single point, 4 runs (164 atoms): 434 to 742 s each on 16 vCPUs (AMD EPYC, Intel Xeon)."]}